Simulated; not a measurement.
{"step": "CH2CHCH* → CHCHCH* + H*", "face": "MnP-type RhSi(011)", "about": "Part of a network of reactions for the thermal atomic layer deposition of RhSi on itself. The slab was cut from the crystal at rev-vdW-DF2's lattice (a = 5.570, b = 3.107, c = 6.393 Å), and is 7.0 Å thick, with its lowest 50% of atoms held and Si outermost. In rev-vdW-DF2 it had the lowest surface energy of 38 endings of 9 low-index faces that aren't polar, each in its smallest cell, at chemical potentials midway between those of the film's equilibria with its two neighbouring solids. In rev-vdW-DF2's tests of this slab with Cl, CO and an adatom, a finer k-mesh than the energies' moved an energy of adsorption by up to 0.02 eV (1.2%), and more held layers by 0.05 eV (3.8%), where the percentages are of those energies' mean size. The film is taken to be this form of the crystal, though it may grow in another, or be amorphous.", "method": "Plane-wave PAW DFT in our DFT code. rev-vdW-DF2 made the structures and vibrations, from starts that learned potentials proposed, and r²SCAN+rVV10, optB88-vdW and RPBE are single points on those structures. optB88-vdW is close kin to rev-vdW-DF2, so their agreement shows little, and RPBE has no dispersion, so it binds large fragments too weakly. A star marks what is adsorbed. Each fragment is alone in its cell on a clean face, where a film that grows is crowded and rough. Energies are electronic, with no zero-point energy unless they say so. The slab is Rh48Si48, with its lowest 48 atoms held, in a cell of 1.58 nm² by 25 Å, with a dipole correction. Its k-mesh is 2×2 shifted for structures and 2×2 shifted for energies, which are extrapolated from a Gaussian smearing of 0.2 eV. Each energy had a search for lower electronic states. rev-vdW-DF2's also tested for a magnet, and the other methods have spin only where it found one. Wavenumbers are with the slab held still, so by the reduced mass the stretch of a bond to one of its atoms is too low, by up to about half where that atom is much the lighter. Reactants and products are each at their lowest found, and apart, from runs that aren't among those timed here. Atoms count as bonded within 1.22 times the sum of their covalent radii plus 0.1 Å, and hollows of different stacking aren't told apart.", "search": "The learned potential PET-MAD began 18 scans and 40 guesses with the bonds half made, and refined the lowest, which it also tried at 24 other places. Another learned potential climbed from 32 copies of the lowest tops. DFT tried 4 of the lowest paths, and a lower one may exist. Moves between sites and conformers are taken to be faster than the step. One calculator jumped between all these structures, which is the likely cause of any warning on its trajectory's energy.", "known_errors": ["Against 15 barriers of small molecules on Ru, Rh, Ir and NiAl, derived from measurements (three are those of functionals that match molecular beams, one of them RPBE), the mean absolute error was 0.41 eV (46% of the mean size) in rev-vdW-DF2, 0.50 (55%) in r²SCAN+rVV10, 0.35 (39%) in optB88-vdW and 0.16 (18%) in RPBE. On average rev-vdW-DF2 put the 7 from the gas 0.56 eV (77%) too low, the 5 splittings on the surface 0.29 eV (31%) too low and the 3 recombinations 0.28 eV (22%) too high. In rev-vdW-DF2, 29 differences between them of over 0.2 eV (0.87 on average) were 58% off, and 86% had the right sign. So rev-vdW-DF2 missed our pass mark (0.2 eV and 25%, with differences under 50% off and 85% right in sign). RPBE met it. Trends between faces are barely tested. No measured case had a halogen, a precursor or a large ligand, or was on Mo or a silicide.", "A random 162 steps were searched again on PET-MAD alone, about three times as hard and from another seed. In rev-vdW-DF2 its top was over 0.1 eV lower (about 14% of a typical barrier) in 24, and that much higher in 11. Only 10 of the lower ones were converged saddles that lead to the products, and those were at most 0.5 eV lower.", "As a test of the program alone, VASP made r²SCAN+rVV10 single points on the same structures for 1099 steps of smaller fragments without spin. Its barriers differed from our DFT code's by a mean 0.004 eV (0.6% of their mean size), and by at most 0.03."], "outcome": "The top is a saddle that was converged on DFT's forces, with a negative curvature along its mode. DFT relaxations from its two sides gave the structures before and after it. Those could stop at 0.05 eV/Å, so either may be a shelf and no true minimum.", "top_above_the_reactants_eV": {"rev-vdW-DF2": 0.7, "r²SCAN+rVV10": 0.74, "optB88-vdW": 0.78, "RPBE": 0.8, "range": "0.10 eV, 13% of their mean size (0.08 eV without RPBE)"}, "reaction_energy_eV": {"rev-vdW-DF2": 0.23, "r²SCAN+rVV10": 0.2, "optB88-vdW": 0.19, "RPBE": 0.24, "range": "0.05 eV, 23% of their mean size (0.04 eV without RPBE)", "signs": "agree"}, "rates": {"about": "By transition-state theory, at kT/h over the highest in free energy of the top and the two sides, with no tunnelling, diffusion or count of equivalent paths. Where two fragments meet, a constant is per site, and is to be multiplied by both coverages. The adsorbate's atoms vibrate harmonically on a rigid slab, with imaginary modes and those under 50 cm⁻¹ raised to that, which understates the entropy of what is loosely bound.", "°C": [200, 300, 400], "forward": {"rev-vdW-DF2_zero_point_change_to_the_top_eV": -0.18, "rev-vdW-DF2_prefactor_over_the_top_at_300_°C_per_s": "5.0e+12", "log10_rate_constant_per_s": {"rev-vdW-DF2": [7.1, 8.1, 8.9], "r²SCAN+rVV10": [6.7, 7.8, 8.6], "optB88-vdW": [6.3, 7.5, 8.3], "RPBE": [6.0, 7.2, 8.1], "range": [1.1, 0.9, 0.8], "range_without_RPBE": [0.8, 0.6, 0.6]}}, "backward": {"rev-vdW-DF2_zero_point_change_to_the_top_eV": -0.07, "rev-vdW-DF2_prefactor_over_the_top_at_300_°C_per_s": "4.9e+12", "log10_rate_constant_per_s": {"rev-vdW-DF2": [8.4, 9.2, 9.7], "r²SCAN+rVV10": [7.6, 8.5, 9.2], "optB88-vdW": [7.1, 8.1, 8.8], "RPBE": [7.3, 8.3, 9.0], "range": [1.3, 1.1, 0.9], "range_without_RPBE": [1.3, 1.1, 0.9]}}}, "in_rev-vdW-DF2": {"apart": {"CH2CHCH*": "C to 1 Rh and 1 Si; C to 1 Si", "CHCHCH*": "C to 1 Si; C to 1 Rh and 1 Si", "H*": "H to 1 Si"}, "along_the_path": {"before": {"eV_against_the_top_on_the_structures_mesh": -0.72, "parting_C5–H6_Å": 1.1, "bonded": "C to 1 Rh and 1 Si; C to 1 Si"}, "top": {"eV_against_the_top_on_the_structures_mesh": 0.0, "parting_C5–H6_Å": 1.5, "bonded": "C to 1 Rh and 1 Si; C to 1 Si; H to 1 Rh"}, "after": {"eV_against_the_top_on_the_structures_mesh": -0.4, "parting_C5–H6_Å": 2.71, "bonded": "C to 1 Rh and 1 Si; C to 1 Si; H to 1 Rh"}}, "at_the_top": {"bonds_to_the_slab_Å": {"C1–Si(s)": [1.91], "C1–Rh(s)": [2.21], "C5–Si(s)": [1.89], "H6–Rh(s)": [1.78]}, "own_bonds_Å": {"C1–H2": 1.1, "C1–C3": 1.42, "C3–H4": 1.1, "C3–C5": 1.4, "C5–H7": 1.09}, "bader_charge_e": -1.27, "bader_charges_e": {"C1": -0.73, "H2": 0.05, "C3": -0.01, "H4": 0.05, "C5": -0.71, "H6": 0.03, "H7": 0.05}, "work_function_eV": {"clean": 4.84, "with_it": 4.55}, "d_band_centre_of_the_bonded_atoms_when_clean_eV": -2.06, "largest_move_of_a_slab_atom_Å": 0.21, "wavenumbers_cm-1": "807i 154 238 303 377 478 554 665 735 812 868 886 1006 1074 1080 1212 1275 1407 3004 3020 3049", "structure_Å": "C1 0.00 0.00 1.38; H2 -0.55 0.85 1.80; C3 0.31 -1.06 2.27; H4 0.31 -0.83 3.35; C5 0.70 -2.34 1.85; H6 1.78 -2.01 0.87; H7 1.08 -3.06 2.58; Rh(s) -0.75 -0.67 -0.59; Si(s) 1.31 0.53 0.11; Si(s) -0.05 -2.85 0.19; Rh(s) 1.95 -1.62 -0.86"}}, "run_times": ["a search for a fragment's poses with the learned potential PET-MAD (103 atoms): 642 s on 16 vCPUs (AMD EPYC).", "a search for a step's saddles with the learned potential PET-MAD (103 atoms): 1,311 s on 16 vCPUs (AMD EPYC).", "rev-vdW-DF2 search for a saddle and its ends in our DFT code, with the learned potential PET-MAD choosing the steps, 2 runs (103 atoms): 458 to 1,270 s each on 16 vCPUs (AMD EPYC).", "rev-vdW-DF2 relaxation of a slab in our DFT code (96 atoms): 34 s on 16 vCPUs (AMD EPYC).", "rev-vdW-DF2 single point on a slab in our DFT code, with a search for lower electronic states, 3 runs (96 to 103 atoms): 30 to 344 s each on 16 vCPUs (AMD EPYC).", "r²SCAN+rVV10 single point on a slab in our DFT code, with a search for lower electronic states, 2 runs (96 to 103 atoms): 138 to 218 s each on 16 vCPUs (AMD EPYC).", "optB88-vdW single point on a slab in our DFT code, with a search for lower electronic states, 2 runs (96 to 103 atoms): 26 to 45 s each on 16 vCPUs (AMD EPYC).", "RPBE single point on a slab in our DFT code, with a search for lower electronic states, 2 runs (96 to 103 atoms): 19 to 61 s each on 16 vCPUs (AMD EPYC).", "searches for saddles and their ends with a learned potential, and not DFT (103 atoms): 23 s on one shared H100.", "rev-vdW-DF2 force constants of an adsorbate by finite differences in our DFT code, 2 runs (103 atoms): 477 to 517 s each on 16 vCPUs (AMD EPYC)."]}